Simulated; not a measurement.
{"formula": "VCl3", "space_group": "R-3", "property": "relaxed structure and ground state", "method": {"name": "PBEsol", "program": "dft", "in_general": "The crystal is relaxed with density functional theory in a plane-wave PAW code, using PBEsol, a GGA functional, with spin. DFT starts from a learned potential's guess (PET-MAD or PET-OMat) where that lies near the starting structure, and from the starting structure too where the guess goes far. A few collinear magnetic orders are tried wherever a moment survives, and the relaxation keeps the starting symmetry unless such an order lowers it. All this is at 0 K, for perfectly ordered crystals, without zero-point energy, spin–orbit coupling, a Hubbard U or long-range dispersion forces.", "caveats": ["The ground state's runs didn't search the filling of the open d or f shell, so a state of lower energy, perhaps with a gap, may have been missed."]}, "caution": "Some of these results are doubtful; see the notes after them.", "values": {"volume_Å3_per_atom": 23.07, "density_g_per_cm3": 2.83, "formation_energy_eV_per_atom": -1.312, "band_gap_eV": 0.0, "magnetic_order": "ferromagnetic", "net_spin_moment_μB_per_formula_unit": 2.0, "largest_atomic_spin_moment_μB": 1.66}, "structure": {"cell": {"a": 5.91, "c": 18.305}, "sites": [["V", "6c", 0, 0, 0.1667], ["Cl", "18f", 0, 0.3501, 0.4263]], "relaxed_in": "PBEsol", "starting_structure": "a measured one from the Crystallography Open Database", "before_relaxation": {"space_group": "R-3", "cell": {"a": 6.012, "c": 17.34}, "sites": [["V", "6c", 0, 0, 0.1667], ["Cl", "18f", 0, 0.3333, 0.422]]}}, "measured": ["Measured at an unlisted temperature: a = 6.012 Å and c = 17.340 Å (Klemm and Krose, Zeitschrift für anorganische und allgemeine Chemie 253, 218, 1947; COD 1536707). Cells that old were often given in kX units, and so may be 0.2% too short. The relaxed volume is 2.0% larger. In the measured cell, the relaxed fractional coordinates put every atom within 0.13 Å of its measured place. One V atom's 6 nearest Cl in the measured crystal lie at a mean of 2.42 Å, and in the relaxed one the same atoms lie at a mean of 2.35 Å. Either the calculation or the measurement may be at fault, since published coordinates are often much less sure than the cell."], "notes_on_the_results": {"notes": ["Relaxed VCl₃: space group R-3, 8 atoms in the primitive cell, 23.07 Å³ per atom, 2.83 g/cm³", "Neighbours: V has 6 Cl at 2.35 Å [VCl₆ octahedron]. Cl has 2 V at 2.35 Å (93° apart). The shortest V–V distance is 3.41 Å.", "The strongest bonds, judged by their lengths, form layers, and the shortest contact between those is Cl–Cl at 3.91 Å.", "DFT ends in this structure both from the starting structure and from a learned potential's guess.", "Formation energy: −1.312 eV per atom, from bcc V (space group Im-3m) and Cl₂ molecules.", "Magnetism: undecided, since the lowest states are too close to rank with confidence. One has opposed spins and no net moment, and the results here are for another, which is ferromagnetic, with a net moment of 2.00 μB per formula unit (μ₀M = 0.253 T). The moments within atomic spheres, whose radii are about 0.4 of each atom's shortest bond and so grow with it, are V 1.66 μB.", "This is the lowest state found from 14 collinear starts. On the structure relaxed from parallel spins, rougher runs with fewer k-points give the states these energies in meV per V, by the share of V–V pairs that are opposed: parallel, 0; none at 3.41 Å, all at 6.10 Å and none at 6.82 Å, +3.4; 1/3 at 3.41 Å, none at 6.10 Å and 2/3 at 6.82 Å, +37; 1/3 at 3.41 Å, none at 6.10 Å and all at 6.82 Å, +39; all at 3.41 Å, all at 6.10 Å and all at 6.82 Å, +126. With each relaxed and with the full k-points, the best other state lies 2.7 meV per V higher. The list leaves out further states, from +40 up.", "The V ions lie on a symmetry axis with their d level partly filled. Uniform strains that split it led to no clearly lower state, but no run started from a Jahn–Teller distortion that alternates from ion to ion. So PBEsol could have missed a gap that needs such a distortion, or an order of the orbitals or charges.", "Band gap (PBEsol): none, so it is a metal. The density of states at the Fermi level, averaged over about 0.1 eV, is 0.93 per eV per atom. Its spin polarisation is 100%, in favour of the majority spin. It is a half-metal: the minority spin has a gap of 3.11 eV, with the Fermi level 2.05 eV above the gap's lower edge."]}, "run_times": {"this_calculation": ["PBEsol single point, 13 runs: from 5 s (8 atoms, 4×4×4 k-mesh, spin-polarised) to 17 s (8 atoms, 81 k-points, spin-polarised, light settings) on 4 vCPUs (Intel Xeon), summing to 1.9 min.", "PBEsol single point, 5 runs (spin-polarised, light settings): from 4 s to 11 s (both of those: 16 atoms, 64 k-points) on 16 vCPUs, summing to 36 s.", "PBEsol relaxation, 5 runs (spin-polarised): from 7 s (8 atoms, 648 k-points, 2 steps) to 33 s (16 atoms, 324 k-points, 6 steps) on 16 vCPUs, summing to 1.7 min.", "PBEsol relaxation (8 atoms, 98 k-points, spin-polarised, 6 steps): 12 s on 4 vCPUs (Intel Xeon).", "PBEsol single point with band energies, 2 runs (8 atoms, 648 k-points, spin-polarised): 10 s (bands at 246 k-points) and 12 s (bands at 40 k-points) on 16 vCPUs.", "Together these used 51 vCPU-minutes."]}}